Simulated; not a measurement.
{"formula": "RbNaAl2Cl8", "space_group": "R-3", "property": "orbital make-up of the electronic states", "method": {"name": "r²SCAN+rVV10, with Löwdin's projections of the states", "program": "our DFT code", "known_error": "In our tests on 61 crystals, our DFT code and VASP agreed within 0.05 eV on a centre and 1 point on a share nine times in ten, but another choice of orbitals often changes a share by 10 to 60% of itself, and typically moves a centre by 0.1 eV, or by 0.3 for an early metal's d and 0.7 for a metal's p."}, "notes": ["Our DFT code projects the states on free atoms' orbitals, made orthogonal by Löwdin's method, and our own script averages over energy, so counts and shares are approximate.", "A shell's centre is the mean energy of the middle 80% of its filled states, over all its element's atoms, and its marks are the means around their 10% and 90% points. Its count includes its share of the bonds, so a formally empty shell has one too.", "Energies are from the valence-band top, and states are counted down to −17 eV. A shell may have gaps between its marks, so its centre is a mean and needn't be a level. Weight in a distant band can pull a mark far out, and the centre too.", "The shares of the highest filled and the lowest empty state are means over any states that are degenerate with them. Those within 0.3 eV can differ, since a flatter band nearby can outweigh that state.", "These states are calculated without spin–orbit coupling, which would split Rb 4p.", "The remaining notes are on the crystal's structure and ground state.", "The gap of a halide in r²SCAN+rVV10 is typically 25 to 35% too narrow, by our tests."], "caution": "Some of these results are doubtful; see the notes after them.", "structure": {"cell": {"a": 6.362, "c": 27.141}, "sites": [["Rb", "3a", 0, 0, 0], ["Na", "3b", 0, 0, 0.5], ["Al", "6c", 0, 0, 0.2516], ["Cl", "6c", 0, 0, 0.3305], ["Cl", "18f", 0.0023, 0.3573, 0.4397]], "relaxed_in": "r²SCAN+rVV10", "starting_structure": "a calculated one from the Alexandria database"}, "values": {"filled_shells": {"Rb 4p": {"electrons_per_atom": 6.0, "centre_eV": -8.26, "lower_mark_eV": -8.3, "upper_mark_eV": -8.2}, "Al 3p": {"electrons_per_atom": 1.5, "centre_eV": null, "lower_mark_eV": null, "upper_mark_eV": -1.6}, "Cl 3p": {"electrons_per_atom": 5.5, "centre_eV": -1.18, "lower_mark_eV": -3.0, "upper_mark_eV": -0.1}}, "shares_within_0.3_eV_of_the_valence_band_top_percent": {"Cl 3p": 99, "the rest": 1}, "shares_within_0.3_eV_of_the_conduction_band_bottom_percent": {"Cl 3p": 8, "Al 3p": 1, "the rest": 91}, "shares_of_the_highest_filled_state_percent": {"Cl 3p": 99}, "shares_of_the_lowest_empty_state_percent": {"Cl 3p": 6, "the rest": 94}}, "ground_state": {"method": "r²SCAN+rVV10", "program": "our DFT code", "energy_above_hull_meV_per_atom": 0, "magnetic_order": "none"}, "notes_on_the_results": {"notes": ["Part of Al 3p lies far down, among the s bands, which pull its lower mark down to −13.5 eV, and can pull its centre too, which comes out at −6.96 eV, so neither is given as a value.", "The highest energy at which Rb 4p holds most of the states is −8.24 eV, and the next band begins 4.10 eV above that.", "The rest of the states lies in shells that aren't named, such as most elements' outer s, or in no orbital, as between the atoms. At the conduction-band bottom it is so large that the named shells are a poor description. Most metals' empty p shells aren't projected on, so their neighbours' counts and shares take in part of that weight."]}, "run_times": {"this_property": ["Our DFT code, r²SCAN+rVV10 single point with density of states (12 atoms, 5×5×5 k-mesh, 11×11×11 k-mesh for the density of states): 39 s on 16 vCPUs (Intel Xeon)."]}}